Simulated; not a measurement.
{"formula": "Ni3CoS4", "space_group": "P-43m", "property": "orbital make-up of the electronic states", "method": {"name": "r²SCAN, with Löwdin's projections of the states", "program": "our DFT code", "known_error": "In our tests on 61 crystals, our DFT code and VASP agreed within 0.05 eV on a centre and 1 point on a share nine times in ten, but another choice of orbitals often changes a share by 10 to 60% of itself, and typically moves a centre by 0.1 eV, or by 0.3 for an early metal's d and 0.7 for a metal's p."}, "notes": ["Our DFT code projects the states on free atoms' orbitals, made orthogonal by Löwdin's method, and our own script averages over energy, so counts and shares are approximate.", "A shell's centre is the mean energy of the middle 80% of its filled states, over all its element's atoms, and its marks are the means around their 10% and 90% points. Its count includes its share of the bonds, so a formally empty shell has one too.", "Energies are from the Fermi level, and states are counted down to −12 eV, or −17 for S 3p. A shell may have gaps between its marks, so its centre is a mean and needn't be a level. Weight in a distant band can pull a mark far out, and the centre too.", "Densities of states are of both spins, and are converged to about 5%, except beside narrow peaks and in dips. Those at the Fermi level are averaged over about 0.1 eV, so beside a steep edge they take in its tail.", "The rest of the states lies in shells that aren't named, such as most elements' outer s, or in no orbital, as between the atoms. Most metals' empty p shells aren't projected on, so their neighbours' counts and shares take in part of that weight.", "The remaining notes are on the crystal's structure and ground state.", "Without a U, r²SCAN can turn an insulating sulfide or selenide with moments into a metal, as r²SCAN did GaV₄S₈ in our tests, though most such metals had no gap in HSE06 either.", "r²SCAN can give a metal moments that are too large, or that the real one lacks, and can choose the wrong order."], "structure": {"cell": {"a": 5.086}, "sites": [["Ni", "3c", 0, 0.5, 0.5], ["Co", "1b", 0.5, 0.5, 0.5], ["S", "4e", 0.2523, 0.2523, 0.2523]], "relaxed_in": "r²SCAN", "starting_structure": "a calculated one from the Alexandria database"}, "values": {"filled_shells": {"Ni 3d": {"electrons_per_atom": 8.7, "centre_eV": -2.27, "lower_mark_eV": -4.8, "upper_mark_eV": -0.7}, "Co 3d": {"electrons_per_atom": 7.7, "centre_eV": -3.11, "lower_mark_eV": -5.7, "upper_mark_eV": -1.0}, "S 3p": {"electrons_per_atom": 4.5, "centre_eV": -4.72, "lower_mark_eV": -6.4, "upper_mark_eV": -1.1}}, "states_at_the_fermi_level_per_eV_per_atom": 0.62, "mean_states_per_eV_per_atom_in_ranges_from_the_fermi_level": {"−1.5 to 0 eV": 0.87, "−0.3 to 0 eV": 0.62, "0 to 0.3 eV": 0.56, "0 to 1.5 eV": 0.75}, "shares_at_the_fermi_level_percent": {"Ni 3d": 48, "S 3p": 39, "Co 3d": 9, "the rest": 5}, "states_at_the_fermi_level_per_eV_per_atom_of_its_element": {"Ni 3d": 0.78, "Co 3d": 0.43, "S 3p": 0.48}}, "ground_state": {"method": "r²SCAN", "program": "our DFT code", "energy_above_hull_meV_per_atom": 80, "magnetic_order": "ferromagnetic"}, "notes_on_the_results": {"notes": ["Within 1.5 eV of the Fermi level the density of states, per eV and atom and averaged over about 0.1 eV, is highest (1.26) at −1.15 eV. It stays above half of that from −1.33 to −0.23 eV. Within 1.5 eV of the Fermi level it is lowest (0.16) at the upper end of that range."]}, "run_times": {"this_property": ["Our DFT code, r²SCAN single point with density of states, 2 runs (8 atoms, 13×13×13 k-mesh for the density of states, spin-polarised): 23 s (7×7×7 k-mesh) and 43 s (11×11×11 k-mesh) on 16 vCPUs (AMD EPYC)."]}}